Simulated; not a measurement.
{"formula": "Na2UPuTe4", "space_group": "P2/m", "property": "a calculation that gave no result", "of": {"calculation": "harmonic phonons", "settings": {"functional": "r2SCAN", "listed": true}}, "method": {"name": "harmonic phonons, for the crystal as relaxed in r²SCAN+rVV10", "program": "dft"}, "notes": ["The remaining notes are on the crystal's structure and ground state.", "A partly filled 5f shell has several states in r²SCAN, and a calculation can end in one that is up to 0.1 eV per atom above the lowest, with another gap and another ranking of the magnetic orders. In our tests, r²SCAN's volumes for metals with moments on uranium, plutonium or americium ran from 6% too small to 15% too large.", "The ground state's moments on uranium and plutonium are the spins alone, without the orbital moments that spin–orbit coupling brings. The real moments on uranium and plutonium, and their order, may be quite different, and in many such metals they vanish.", "r²SCAN+rVV10 can give a metal moments that are too large, or that the real one lacks, and can choose the wrong order."], "caution": "The crystal's structure or ground state is in some doubt; see the notes after the results.", "structure": {"cell": {"a": 7.806, "b": 4.493, "c": 7.864, "beta": 109.35}, "sites": [["Na", "1a", 0, 0, 0], ["Na", "1e", 0.5, 0.5, 0], ["U", "1f", 0, 0.5, 0.5], ["Pu", "1g", 0.5, 0, 0.5], ["Te", "2m", 0.246, 0, 0.7418], ["Te", "2n", 0.253, 0.5, 0.259]], "relaxed_in": "r²SCAN+rVV10", "starting_structure": "a calculated one from the Alexandria database"}, "ground_state": {"method": "r²SCAN+rVV10", "program": "dft", "energy_above_hull_meV_per_atom": 0, "magnetic_order": "ferromagnetic", "kind_of_order_is_decided_in_this_method": false}, "notes_on_the_results": {"notes": ["It was stopped before it finished.", "The remaining notes are on the crystal's structure and ground state.", "The magnetic order is undecided, since the states that were compared may fill their orbitals differently.", "DFT can miss strong correlation in the 5f bands of uranium and plutonium, so the real states at the Fermi level may be quite different."]}, "run_times": {"this_calculation": ["r²SCAN+rVV10 single point, 19 runs (8 atoms, 384 k-points, spin-polarised): 31 min to 1.7 h each on 16 vCPUs (Intel Xeon), summing to 27 h.", "r²SCAN+rVV10 single point, with its SCF unconverged, 52 runs (16 atoms, 192 k-points, spin-polarised): 25 to 88 min each on 16 vCPUs, summing to 49 h.", "Together these used 1212 vCPU-hours."]}}